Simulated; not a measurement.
{"formula": "La3Au4In7", "space_group": "C2/m", "property": "Mössbauer parameters", "of": {"nucleus": "197Au"}, "method": {"name": "r²SCAN", "program": "dft", "known_error": "Those of linear gold(I) were 11 to 38% too small, and those of square-planar gold(III) up to 1.9 mm/s off, most of all where the measured one is near zero."}, "notes": ["Spin–orbit coupling is left out, which can move the gradients at and beside Au and In. In our tests it moved some heavy elements' by next to nothing, and Bi's in Bi₂Se₃ by over half.", "The line was fitted to shifts from −1.47 to +2.45 mm/s, so one outside that range may be further off."], "caution": "Some of these results are doubtful; see the notes after them.", "values": {"sites": {"Au1": {"isomer_shift_mm_per_s": null, "quadrupole_splitting_mm_per_s": 1.31, "Vzz_1e21_V_per_m2": 12.1, "asymmetry": 0.38, "Vzz_axis": "at 67° to its shortest bond (to In)"}, "Au2": {"isomer_shift_mm_per_s": null, "quadrupole_splitting_mm_per_s": 0.41, "Vzz_1e21_V_per_m2": 3.71, "asymmetry": 0.45, "Vzz_axis": "at 52° to its shortest bond (to In)"}}}, "structure": {"cell": {"a": 17.389, "b": 4.635, "c": 10.503, "beta": 126.32}, "sites": [["La", "2a", 0, 0, 0], ["La", "4i", 0.3121, 0, 0.3071], ["Au", "4i", 0.1292, 0, 0.8518], ["Au", "4i", 0.3475, 0, 0.7319], ["In", "2c", 0, 0, 0.5], ["In", "4i", 0.1616, 0, 0.4303], ["In", "4i", 0.3246, 0, 0.9671], ["In", "4i", 0.4972, 0, 0.7094]], "relaxed_in": "r²SCAN", "starting_structure": "a calculated one from the Alexandria database"}, "ground_state": {"method": "r²SCAN", "program": "dft", "energy_above_hull_meV_per_atom": 0, "magnetic_order": "none"}, "notes_on_the_results": {"notes": ["The parameters are for atoms at rest. Velocities are for the γ ray of 77.3 keV. The splitting has the sign of eQVzz, for the ground level's tabulated quadrupole moment Q of +547 mb (Stone, IAEA, INDC(NDS)-0833, 2021). A site's number counts its element's sites in the structure's order.", "At Au1 the isomer shift comes out as +3.60 mm/s.", "At Au2 the isomer shift comes out as +3.81 mm/s.", "At Au2, a coarser mesh of k-points changes the quadrupole splitting by 0.03 mm/s.", "By Löwdin's projections in the DFT code, Au1's d orbitals hold 9.60 electrons, and dxy + dx²−y² − (dxz + dyz)/2 − dz² is −0.02, with z along the axis of Vzz; Au2's d orbitals hold 9.58 electrons, and dxy + dx²−y² − (dxz + dyz)/2 − dz² is −0.02, with z along the axis of Vzz. These counts move charge from anions to cations, so they compare only between sites with like neighbours, and to about 0.03 electron. A positive imbalance makes Vzz more positive, but uneven p orbitals, which aren't counted, often outweigh it.", "The isomer shift is against a source in Pt, from the density at the nucleus by a straight line that is fitted to the measured shifts of 12 sites. It misses those by nearly a fifth of their range, so the shift isn't given as a value."]}, "run_times": {"this_property": ["r²SCAN single point with electric field gradients (14 atoms, 576 k-points): 72 s on 16 vCPUs (Intel Xeon).", "r²SCAN single point with electric field gradients on a coarser k-mesh as a check (14 atoms, 288 k-points): 54 s on 4 vCPUs (Intel Xeon).", "r²SCAN single point (14 atoms, 288 k-points): 29 s on 16 vCPUs (AMD EPYC).", "Together these used 31 vCPU-minutes."]}}